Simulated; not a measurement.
{"title": "H* + H* → H₂(g), at the two atoms of one dimer (Si–H and Si–H) on Si(001)-2×1, with one Ge atom just under the site", "sort": "recombinative desorption", "process": "epitaxy on Si from the vapour, or its doping, pretreatment or contamination", "equation": "H* + H* → H₂(g)", "surface": "Si(001)-2×1, with one Ge atom just under the site: rows of dimers, eight to a cell. It is clean but for the reacting site. The site is the two atoms of one dimer (Si and Si), which each bear H. In the equation, * marks a group on the surface.", "series": [{"series": "recombinative desorption, as a guest atom changes (reaction: H* + H* → H₂(g); crystal: Si; face: (001)-2×1; cover of the other sites: none; at the two atoms of one dimer (Si–H and Si–H))", "what_changes": "a guest atom", "here": "with one Ge atom just under the site"}, {"series": "recombinative desorption, as the reaction changes (crystal: Si; face: (001)-2×1; cover of the other sites: none; site: the two atoms of one dimer; a guest atom: with one Ge atom just under the site)", "what_changes": "the reaction", "here": "H* + H* → H₂(g), at the two atoms of one dimer (Si–H and Si–H)"}, {"series": "recombinative desorption, as the cover of the other sites changes (reaction: H* + H* → H₂(g); crystal: Si; face: (001)-2×1; a guest atom: with one Ge atom just under the site; at the two atoms of one dimer (Si–H and Si–H))", "what_changes": "the cover of the other sites", "here": "none"}, {"series": "recombinative desorption, as the site changes (reaction: H* + H* → H₂(g); crystal: Si; face: (001)-2×1; cover of the other sites: none; a guest atom: with one Ge atom just under the site)", "what_changes": "the site", "here": "at the two atoms of one dimer (Si–H and Si–H)"}], "method": {"slab": "The slab has 7 atomic layers, and was built at the bulk's r²SCAN+rVV10 lattice constants. Its lowest two layers are held, as is the underside's ending of H. The top's reconstruction and cover were chosen, and weren't tested against others. For this record DFT relaxed all but the 64 held atoms of the slab's 146 (GeSi₁₁₁H₃₄), in a periodic cell of 15.37 by 15.37 Å at 90° (2.36 nm²) that is 22.5 Å high.", "dft": "Plane-wave PAW DFT in our DFT code, with a cutoff of 510 eV (around which the plane waves fade out), the single k-point (0.25, 0.25), Gaussian smearing of 0.02 eV and a dipole correction. Each gas is one molecule in a box, at the same cutoff. Structures were converged on r²SCAN+rVV10's own forces, to 0.03 eV/Å unless a doubt says otherwise, by our optimiser, in which a learned potential only chooses the next point. Each energy is then a single point with a search for lower electronic states, magnetic ones included. The values in HSE06-D3(BJ), rev-vdW-DF2 and RPBE are such single points on r²SCAN+rVV10's structures, and not those methods' own minima or saddles. RPBE has no dispersion term, so can put a state that dispersion binds, as it does a large adsorbed molecule, far too high.", "search": "Paths were searched with the potential PET-MAD (PET-MAD-S 1.6, learned from r²SCAN without spin), with D3(BJ) added. From 3 choices of reacting atoms it relaxed 101 poses with the bonds half made, tried to climb from 9 of them to saddles, and drove the bonds from 10 other starts, and found 19 paths, repeats included. 2 of the lowest paths were then tried in DFT. The record gives one that runs downhill from the gas if there is one, and otherwise the lowest, preferring those without side reactions. Each saddle has a negative curvature in DFT, and was followed down on both sides. A lower path, or another reaction altogether, may exist.", "zero_point_terms": "They are harmonic, from the vibrations of 8 atoms at and around the reacting bonds, with all the others held. Each is for r²SCAN+rVV10's own states, and needn't suit a method whose value is between others."}, "known_errors": ["This sort of step missed our check against measurements. Against 6 measured barriers to the desorption of H₂ from Si, Ge and diamond, and of HCl and HBr from Ge, with zero-point terms added and the lowest of our mechanisms for each, r²SCAN+rVV10 was off by 0.33 eV on average (15% of their mean size), and too high in 4. On the same structures the error was 0.34 eV (15%) in HSE06-D3(BJ), 0.43 eV (19%) in rev-vdW-DF2, 0.49 eV (21%) in RPBE. Of 8 differences over 0.3 eV between those cases, r²SCAN+rVV10 had the right sign in 8, and was off by 0.63 eV (39%) on average. Most of the references rest on desorption peaks with an assumed prefactor, and are uncertain by about 15%. The largest misses, on diamond, are each for one mechanism. ", "In 94 random steps of this kind, a second search with two to four times the tries found a path more than 0.1 eV lower, or one with no barrier, in 6, where barriers averaged 1.0 eV. Six slower ones hadn't ended, and neither search can find a mechanism that wasn't among its routes.", "On our structures, mostly of non-metals, VASP's single points repeated 133 of r²SCAN+rVV10's barriers to 0.008 eV on average (1% of their mean size), and 159 reaction energies to 0.012 eV (1%). A finer k-mesh moved such values by under 0.01 eV on average (under 1%), and by 0.17 eV at most.", "Energies are electronic ones, extrapolated to no smearing, with no zero-point, thermal or entropy terms and no spin–orbit coupling. They hold for this slab and coverage, and the slab's size wasn't varied for this case."], "reacting_bonds": {"site_and_mechanism": "the two groups join and leave", "bonds_to_form": ["H145–H146"], "bonds_to_break": ["Si11–H145", "Si12–H146"], "pairs_that_the_search_drew_together": ["Si11–H146"]}, "outcome": "One saddle was found on the path.", "values": [{"quantity": "barrier", "definition": "The energy of the saddle less that of the surface before the step.", "eV": {"r²SCAN+rVV10": 2.48, "HSE06-D3(BJ)": 2.44, "rev-vdW-DF2": 2.32, "RPBE": 2.33}, "agreement": "The slab's 3 methods with dispersion span 0.16 eV, or 6% of r²SCAN+rVV10's value.", "zero_point_term_to_add_eV": {"r²SCAN+rVV10": -0.11}}, {"quantity": "reverse barrier", "definition": "The energy of the saddle less that of the path's end.", "eV": {"r²SCAN+rVV10": 0.45, "HSE06-D3(BJ)": 0.51, "rev-vdW-DF2": 0.58, "RPBE": 0.65}, "agreement": "The slab's 3 methods with dispersion span 0.13 eV, or 29% of r²SCAN+rVV10's value.", "zero_point_term_to_add_eV": {"r²SCAN+rVV10": 0.01}}, {"quantity": "reaction energy", "definition": "The energy of the products apart less that of the surface before the step. It's negative where the step releases energy. The surface after is the lowest of 3 relaxed forms.", "eV": {"r²SCAN+rVV10": 2.08, "HSE06-D3(BJ)": 2.02, "rev-vdW-DF2": 1.8, "RPBE": 1.65}, "agreement": "The slab's 3 methods with dispersion agree on the sign, and span 0.28 eV, or 13% of r²SCAN+rVV10's value. RPBE, without dispersion, has the same sign as r²SCAN+rVV10.", "zero_point_term_to_add_eV": {"r²SCAN+rVV10": -0.16}}, {"quantity": "reaction energy before anything leaves", "definition": "The energy of the path's end less that of the surface before the step.", "eV": {"r²SCAN+rVV10": 2.02, "HSE06-D3(BJ)": 1.93, "rev-vdW-DF2": 1.73, "RPBE": 1.68}, "agreement": "The slab's 3 methods with dispersion agree on the sign, and span 0.29 eV, or 14% of r²SCAN+rVV10's value. RPBE, without dispersion, has the same sign as r²SCAN+rVV10.", "zero_point_term_to_add_eV": {"r²SCAN+rVV10": -0.12}}, {"quantity": "desorption energy of what leaves", "definition": "The energy of the products apart less that of the path's end. It includes the surface's relaxation afterwards, and no barrier to it was searched for.", "eV": {"r²SCAN+rVV10": 0.06, "HSE06-D3(BJ)": 0.1, "rev-vdW-DF2": 0.06, "RPBE": -0.02}, "agreement": "The slab's 3 methods with dispersion agree on the sign, and span 0.04 eV.", "zero_point_term_to_add_eV": {"r²SCAN+rVV10": -0.05}}], "rate_constants": {"about": "log₁₀ of rates in s⁻¹ over one saddle at one site, by harmonic transition-state theory. Each takes its method's energies, and r²SCAN+rVV10's quantum vibrations of the atoms that the zero-point terms cover, with those under 50 cm⁻¹ raised to that. The spread is that of the methods with dispersion. It isn't the whole error, since tunnelling, other paths, anharmonic motion and the other atoms' entropy are left out. None is given where a barrier is too low for the theory, or from a molecule that the method binds by under 3kT. They haven't been checked against measurements, and aren't rates of growth or etching.", "tables": [{"of": "From the surface before the step over the saddle.", "rates": [{"celsius": 400, "log10_per_second": {"r²SCAN+rVV10": -4.5, "HSE06-D3(BJ)": -4.2, "rev-vdW-DF2": -3.3, "RPBE": -3.4}, "spread_in_decades": 1.2}, {"celsius": 600, "log10_per_second": {"r²SCAN+rVV10": -0.4, "HSE06-D3(BJ)": -0.1, "rev-vdW-DF2": 0.5, "RPBE": 0.5}, "spread_in_decades": 0.9}, {"celsius": 800, "log10_per_second": {"r²SCAN+rVV10": 2.2, "HSE06-D3(BJ)": 2.4, "rev-vdW-DF2": 3.0, "RPBE": 2.9}, "spread_in_decades": 0.8}, {"celsius": 1000, "log10_per_second": {"r²SCAN+rVV10": 4.0, "HSE06-D3(BJ)": 4.2, "rev-vdW-DF2": 4.7, "RPBE": 4.6}, "spread_in_decades": 0.7}]}]}, "notes": ["HSE06-D3(BJ)'s values are less sure, since the program warned of the surface before the step, the saddle, the path's end and the surface after the step (dispersion reference change)."], "states": {"about": "All of these are r²SCAN+rVV10's, unless a key names another method. An atom's number is its place in the cell, and a bonded neighbour is any atom within about 1.3 times the sum of the covalent radii, which at a saddle can be a mere contact. Energies count from the surface before the step, with any arriving gas far away. An imaginary wavenumber is from DFT's curvature along a direction that the optimiser's model gave, so its size is a lower limit. Stiff vibrations are the harmonic ones above 1300 cm⁻¹, of the atoms around the reacting bonds alone. Bader's charges are left out where their basins were doubtful, and on a slab with covalent bonds between like atoms, where their signs can mislead. Löwdin's are on another scale, and are too positive by the electrons that their orbitals miss, as their mean shows. A slab's gap and edges are those of the whole thin slab at its k-points, surface states and underside included, so they aren't the material's own. Those points omit Γ, so they can overstate even the slab's gap, and serve only to compare states. Where a molecule has no bound empty level, its LUMO is a state of its box. The dipole is the whole cell's, and is positive where its positive end is on top.", "in_order": [{"state": "the surface before the step", "is": "a minimum", "energy_eV": 0.0, "lengths_Å": {"H145–H146": 3.48, "Si11–H145": 1.49, "Si12–H146": 1.49, "Si11–H146": 3.29}, "stiff_vibrations_per_cm": [2164, 2172], "bonded_neighbours_Å": {"Si11": "H145 1.49, Si27 2.36, Si12 2.40, Ge23 2.40", "Si12": "H146 1.49, Si28 2.36, Si24 2.36, Si11 2.40", "H145": "Si11 1.49", "H146": "Si12 1.49"}, "loewdin_charges_e": {"Si11": 0.18, "Si12": 0.17, "H145": -0.04, "H146": -0.04, "mean of all atoms": 0.04}, "gap_eV": {"r²SCAN+rVV10": 0.64, "HSE06-D3(BJ)": 1.02}, "band_edges_from_the_vacuum_eV": {"r²SCAN+rVV10": {"highest_filled": -5.32, "lowest_empty": -4.68}, "HSE06-D3(BJ)": {"highest_filled": -5.49, "lowest_empty": -4.46}}, "dipole_e_Å": -0.26}, {"state": "the path's start", "is": "a minimum", "energy_eV": 0.0, "lengths_Å": {"H145–H146": 3.47, "Si11–H145": 1.49, "Si12–H146": 1.49, "Si11–H146": 3.28}}, {"state": "the saddle", "is": "a saddle", "energy_eV": 2.48, "lengths_Å": {"H145–H146": 0.98, "Si11–H145": 1.67, "Si12–H146": 2.04, "Si11–H146": 1.74}, "angles_deg": {"Si11–H145–H146": 77, "Si12–H146–H145": 149}, "imaginary_wavenumber_per_cm": 890, "stiff_vibrations_per_cm": [1410, 1822], "bonded_neighbours_Å": {"Si11": "H145 1.67, H146 1.74, Si27 2.35, Si12 2.44, Ge23 2.39", "Si12": "Si28 2.38, Si24 2.39, Si11 2.44", "H145": "H146 0.98, Si11 1.67", "H146": "H145 0.98, Si11 1.74"}, "loewdin_charges_e": {"Si11": 0.26, "Si12": -0.18, "H145": 0.05, "H146": 0.15, "mean of all atoms": 0.04}, "gap_eV": {"r²SCAN+rVV10": 0.63, "HSE06-D3(BJ)": 1.01}, "dipole_e_Å": -0.24}, {"state": "the path's end", "is": "a minimum", "energy_eV": 2.02, "lengths_Å": {"H145–H146": 0.75, "Si11–H145": 3.08, "Si12–H146": 3.92, "Si11–H146": 3.02}, "stiff_vibrations_per_cm": [4370], "bonded_neighbours_Å": {"Si11": "Si27 2.33, Si12 2.35, Ge23 2.37", "Si12": "Si11 2.35, Si28 2.39, Si24 2.39", "H145": "H146 0.75", "H146": "H145 0.75"}, "loewdin_charges_e": {"Si11": 0.27, "Si12": -0.14, "H145": 0.04, "H146": 0.04, "mean of all atoms": 0.04}, "gap_eV": {"r²SCAN+rVV10": 0.6, "HSE06-D3(BJ)": 0.98}, "dipole_e_Å": -0.3}, {"state": "the surface after the step", "is": "a minimum", "bonded_neighbours_Å": {"Si11": "Si12 2.35, Si27 2.39, Ge23 2.44", "Si12": "Si28 2.33, Si24 2.34, Si11 2.35"}, "loewdin_charges_e": {"Si11": -0.09, "Si12": 0.24, "mean of all atoms": 0.04}, "gap_eV": {"r²SCAN+rVV10": 0.59, "HSE06-D3(BJ)": 0.97}, "band_edges_from_the_vacuum_eV": {"r²SCAN+rVV10": {"highest_filled": -5.35, "lowest_empty": -4.76}, "HSE06-D3(BJ)": {"highest_filled": -5.51, "lowest_empty": -4.54}}, "dipole_e_Å": -0.33}, {"state": "the leaving gas", "is": "a molecule of H₂", "lengths_Å": {"H145–H146": 0.74}, "stiff_vibrations_per_cm": [4429], "bonded_neighbours_Å": {"H145": "H146 0.74", "H146": "H145 0.74"}, "loewdin_charges_e": {"H145": 0.04, "H146": 0.04, "mean of all atoms": 0.04}, "homo_lumo_gap_eV": {"r²SCAN+rVV10": 10.91, "HSE06-D3(BJ)": 11.49}}]}, "structures": {"about": "Positions in Å of the reacting groups and the atoms that hold them, with the vacuum along +z. The slab is periodic in its plane, so two bonded atoms may be printed a cell apart. The minima and saddles are r²SCAN+rVV10's.", "the path's start": "Si11 8.36 7.73 15.01; Si12 10.76 7.69 15.01; Ge23 7.78 5.72 13.83; Si24 11.42 5.80 13.76; Si27 7.81 9.67 13.80; Si28 11.43 9.57 13.76; H145 7.86 7.73 16.42; H146 11.34 7.69 16.39", "the saddle": "Si11 8.52 7.72 14.69; Si12 10.90 7.69 15.22; Ge23 7.78 5.63 13.80; Si24 11.41 5.84 13.80; Si27 7.81 9.76 13.77; Si28 11.42 9.52 13.79; H145 8.19 7.74 16.32; H146 9.17 7.73 16.30", "the path's end": "Si11 8.70 7.72 14.56; Si12 10.93 7.69 15.28; Ge23 7.76 5.67 13.83; Si24 11.42 5.87 13.81; Si27 7.80 9.73 13.80; Si28 11.43 9.50 13.81; H145 6.94 7.80 17.09; H146 7.62 7.83 17.39"}, "run_times": ["relaxations with the learned potential PET-MAD and D3(BJ) (146 atoms): 59 s on 8 vCPUs (AMD EPYC).", "r²SCAN+rVV10 relaxation in our DFT code, with the learned potential PET-MAD choosing the steps, 6 runs (144 to 146 atoms): 42 to 67 s each on 16 vCPUs (AMD EPYC).", "r²SCAN+rVV10 single point in our DFT code, with a search for lower electronic states, 10 runs (144 to 146 atoms): 115 to 321 s each on 16 vCPUs (AMD EPYC, Intel Xeon).", "search for the step's paths with the learned potential PET-MAD and D3(BJ) (146 atoms): 637 s on 16 vCPUs (AMD EPYC).", "r²SCAN+rVV10 search for saddles and their ends in our DFT code, with the learned potential PET-MAD choosing the steps (146 atoms): 1,567 s on 16 vCPUs (AMD EPYC).", "r²SCAN+rVV10 relaxation of a molecule in our DFT code, with the learned potential PET-MAD choosing the steps (2 atoms): 12 s on 8 vCPUs (AMD EPYC).", "r²SCAN+rVV10 single point of a molecule in our DFT code, with a search for lower electronic states (2 atoms): 27 s on 8 vCPUs (AMD EPYC).", "rev-vdW-DF2 single point of a molecule in our DFT code, with a search for lower electronic states (2 atoms): 10 s on 8 vCPUs (AMD EPYC).", "RPBE single point of a molecule in our DFT code, with a search for lower electronic states (2 atoms): 6 s on 8 vCPUs (AMD EPYC).", "HSE06-D3(BJ) single point of a molecule in our DFT code, with a search for lower electronic states (2 atoms): 8 s on 8 vCPUs (AMD EPYC).", "rev-vdW-DF2 single point in our DFT code, with a search for lower electronic states (146 atoms): 62 s on 16 vCPUs (AMD EPYC).", "RPBE single point in our DFT code, with a search for lower electronic states (146 atoms): 41 s on 16 vCPUs (AMD EPYC).", "HSE06-D3(BJ) single point in our DFT code, with a search for lower electronic states (146 atoms): 21 s on one H200.", "rev-vdW-DF2 single points on 3 structures in our DFT code, with a search for lower electronic states (146 atoms): 165 s on 16 vCPUs (AMD EPYC).", "RPBE single points on 3 structures in our DFT code, with a search for lower electronic states (146 atoms): 123 s on 16 vCPUs (AMD EPYC).", "HSE06-D3(BJ) single points on 3 structures in our DFT code, with a search for lower electronic states (146 atoms): 51 s on one H200.", "r²SCAN+rVV10 force constants by finite differences in our DFT code, 4 runs (144 to 146 atoms): 304 to 509 s each on 16 vCPUs (AMD EPYC).", "r²SCAN+rVV10 force constants by finite differences in our DFT code (2 atoms): 18 s on 8 vCPUs (AMD EPYC)."]}